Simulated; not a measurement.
{"formula": "BiGaHfO5", "space_group": "C2/c", "property": "dielectric response", "method": {"name": "r²SCAN perturbation theory, at 0 K", "program": "dft", "known_error": "In our tests of r²SCAN on salts of Pb or Bi, without spin–orbit coupling, no electronic permittivity under 10 was compared with a measurement."}, "notes": ["The indices and the reflectance, at normal incidence, hold well below the gap and above the vibrations, and the polarisability is by Clausius and Mossotti's relation. A single permittivity is a mean over directions, and the single index and the reflectance follow from the mean electronic permittivity. The principal indices are listed lowest first, and the birefringence is their spread.", "Tensors have x along a and y in the plane of a and b, and a Born tensor is that of the atom at its site's listed position, with a row for each direction of the field. An element's sites are numbered in the structure's order.", "The listed frequencies are harmonic, at Γ and transverse, with each degenerate set given once, and a negative one is imaginary. Stability away from Γ wasn't calculated.", "The remaining notes are on the crystal's structure and ground state.", "With spin–orbit coupling a gap in r²SCAN is usually too narrow, so it needn't be nearer the real one than the gap without."], "caution": "Some of these results are doubtful; see the notes after them.", "structure": {"cell": {"a": 6.813, "b": 9.294, "c": 7.462, "beta": 113.07}, "sites": [["Bi", "4e", 0, 0.3276, 0.25], ["Ga", "4e", 0, 0.678, 0.25], ["Hf", "4a", 0, 0, 0], ["O", "4e", 0, 0.0882, 0.25], ["O", "8f", 0.1156, 0.2067, 0.6142], ["O", "8f", 0.1847, 0.4446, 0.9284]], "relaxed_in": "r²SCAN", "starting_structure": "a calculated one from the Alexandria database"}, "values": {"static_permittivity": null, "electronic_permittivity": 4.94, "ionic_permittivity": null, "refractive_index": 2.22, "principal_refractive_indices": [2.144, 2.253, 2.272], "birefringence": 0.128, "reflectance_below_the_gap": 0.144, "electronic_polarisability_Å3_per_formula_unit": 14.7, "static_permittivity_tensor": null, "electronic_permittivity_tensor": [[4.88, 0, 0.28], [0, 5.07, 0], [0.28, 0, 4.88]], "born_charges_e": [{"site": "Bi", "mean": 4.9, "tensor": [[4.5, 0, 1.25], [0, 5.72, 0], [1.33, 0, 4.47]]}, {"site": "Ga", "mean": 3.01, "tensor": [[2.95, 0, -0.27], [0, 3.35, 0], [-0.39, 0, 2.73]]}, {"site": "Hf", "mean": 5.51, "tensor": [[6.0, -0.75, 0.1], [-1.03, 5.26, 0.9], [0.25, 0.78, 5.27]]}, {"site": "O1", "mean": -2.92, "tensor": [[-1.59, 0, 0.88], [0, -3.59, 0], [1.02, 0, -3.57]]}, {"site": "O2", "mean": -2.67, "tensor": [[-2.78, 0.14, -0.35], [0.1, -2.79, -0.31], [-0.34, -0.16, -2.43]]}, {"site": "O3", "mean": -2.58, "tensor": [[-3.14, -0.34, -0.63], [-0.21, -2.58, 0.2], [-0.76, 0.14, -2.02]]}], "infrared_active_frequencies_cm-1": [-109, -52, 44, 115, 144, 145, 155, 173, 190, 202, 214, 232, 242, 291, 326, 343, 350, 373, 466, 547, 603, 621, 666, 735], "permittivity_that_each_adds": null, "other_optical_frequencies_cm-1": [-97, -37, 88, 89, 123, 153, 186, 230, 266, 292, 312, 372, 381, 425, 426, 511, 622, 658, 666, 778, 801], "highest_polar_longitudinal_frequency_cm-1": 737}, "ground_state": {"method": "r²SCAN", "program": "dft", "energy_above_hull_meV_per_atom": 80, "magnetic_order": "none"}, "notes_on_the_results": {"notes": ["The static permittivity is too unsure to count as a result. A vibration at Γ is imaginary, at 109i cm⁻¹, so in r²SCAN the crystal would distort, unless zero-point motion or heat holds it. The ions' response holds only at a minimum. Moving the atoms along the vibration at 109i cm⁻¹ would lower the space group to Cc. From the electrons and the real vibrations alone, the static permittivity would be 24.6 along b, and from 16.7 to 59.5 in the plane of a and c, with a mean of 33.6. That leaves out a polar vibration that came out imaginary or at zero, so a real crystal's value may be far higher for a field along that vibration's dipole.", "The lowest optical vibration's kinetic energy is 46% Bi and 39% O, and the highest one's 97% O.", "By site, the lowest vibration's kinetic energy is 46% Bi and 33% O2.", "The structure's symmetry forbids piezoelectricity.", "The remaining notes are on the crystal's structure and ground state.", "Without spin–orbit coupling, a wide gap in r²SCAN of an oxide of Bi is typically within about 10% of the measured edge of absorption."]}, "run_times": {"this_property": ["r²SCAN DFPT Γ-point phonons, permittivity and Born charges with their ground state (16 atoms, 84 k-points, further k-points of its own for the field's response): 65 s on 16 vCPUs (Intel Xeon)."]}}